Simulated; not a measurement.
{"material": "amorphous Hf₀.₆La₀.₄O₁.₅₄N₀.₁₇ on GaN", "family": "amorphous insulators on GaN and silicon carbide", "design": {"channel": "GaN", "host": "Hf", "guest": "La", "share": 0.4, "nitrogen": 0.1}, "what": "one cell of amorphous Hf₀.₆La₀.₄O₁.₅₄N₀.₁₇", "formula": "Hf21La14N6O54", "method": "Quenched from the melt with the learned potential PET-MAD, which also gave the vibrations, and relaxed with its cell in r²SCAN (our DFT code). The gap with vibrations is from one snapshot, so its difference from the gap at rest is noisy. A gap is at Γ. It passes over one filled level for every 20 anions, and up to as many empty ones that are spread over fewer than ten atoms. The optical permittivity is from r²SCAN in VASP.", "check_against_measurements": {"summary": "Barriers for holes were compared with 18 photoemission values from three groups, mostly of simple oxides on GaN. A change of insulator within one group's values was 0.63 eV off, against 1.03 eV for predicting no change, but among the metal oxides alone it was hardly better than predicting no change. Barriers for electrons failed the same check (1.6 eV off, no better than no change), and oxynitrides, the interface's own dipole and the other properties are unchecked.", "properties": {"barrier for holes": {"bar": "missed, with an error in a change of 0.63 eV, where 0.5 was allowed and predicting no change gives 1.03", "least_change_taken_as_resolved": "0.65 eV"}}, "failed": {"barrier for electrons": "an error in a change of 1.63 eV, against a bar of 0.50 and 1.60 for predicting no change"}}, "known_limit": "Against 12 measured cases on GaN and SiC, ten of this method's conduction edges were within about 0.8 eV, as often high as low. MgO's was about 3 eV too low, and that of an oxide of Al and Ti 1.5 eV too high. So a change in the barrier for electrons between insulators was no better than predicting none.", "caveats": ["By our own rule, a cell is partly crystallised if its cations' strongest Bragg peak is over half a perfect crystal's. Glassy ones have 0.15 to 0.4 of it, and some lie between.", "The hybrid's gaps of these glasses can miss those of real films by about 2 eV either way. Silica's is 9.9 eV against a measured 8.9 (Afanas'ev and Stesmans, 2000), and MgO's barriers on GaN are 2.3 eV for holes and 0.1 for electrons, against a measured 1.2 and 2.8 (Supardan and colleagues, 2019)."], "quench_ps": 13.8, "partly_crystallised": false, "density_g_cm3": 8.047, "optical_permittivity_zz": 4.364, "gap_ev": {"r2scan": 3.567, "hse06": 4.411, "dielectric_dependent_pbe0": 4.979, "dielectric_dependent_pbe0_with_vibrations": 4.647}, "cations": {"Hf": {"anions_around": 5.952, "median_bond_angstrom": 2.102}, "La": {"anions_around": 7.357, "median_bond_angstrom": 2.521}}, "largest_force_left_ev_angstrom": 0.334, "structure_from_learned_potential": {"lattice_angstrom": [[11.213, 0.0, 0.0], [0.0, 11.213, 0.0], [0.0, 0.0, 11.213]], "sites_fractional": [["N", 0.3992, 0.9371, 0.4792], ["La", 0.1326, 0.9079, 0.8381], ["O", 0.5718, 0.4522, 0.297], ["O", 0.7738, 0.5311, 0.8398], ["Hf", 0.1847, 0.5857, 0.2962], ["Hf", 0.5993, 0.6339, 0.2957], ["N", 0.0876, 0.8894, 0.4393], ["N", 0.1747, 0.0869, 0.6858], ["O", 0.7898, 0.8434, 0.7899], ["O", 0.5546, 0.6162, 0.1221], ["Hf", 0.1001, 0.2106, 0.7984], ["O", 0.955, 0.2541, 0.1184], ["La", 0.4397, 0.4077, 0.1221], ["O", 0.4627, 0.0082, 0.0949], ["La", 0.4423, 0.0955, 0.3117], ["Hf", 0.0778, 0.8927, 0.1489], ["Hf", 0.3224, 0.1006, 0.0034], ["O", 0.5105, 0.8088, 0.651], ["Hf", 0.6045, 0.1156, 0.0364], ["N", 0.7425, 0.9889, 0.0516], ["La", 0.8232, 0.9686, 0.3438], ["Hf", 0.8639, 0.5485, 0.4708], ["O", 0.2604, 0.745, 0.9596], ["O", 0.5542, 0.2723, 0.674], ["O", 0.8023, 0.6995, 0.0725], ["O", 0.622, 0.0171, 0.4088], ["O", 0.9139, 0.0664, 0.5292], ["O", 0.6553, 0.0342, 0.6608], ["La", 0.1355, 0.2373, 0.2538], ["O", 0.873, 0.3958, 0.3652], ["Hf", 0.6478, 0.161, 0.537], ["O", 0.7178, 0.5137, 0.5611], ["N", 0.0821, 0.2408, 0.4687], ["O", 0.2238, 0.0726, 0.3678], ["O", 0.34, 0.9728, 0.8737], ["O", 0.1536, 0.3643, 0.7201], ["O", 0.9813, 0.0936, 0.8753], ["O", 0.1185, 0.4464, 0.1387], ["La", 0.3543, 0.6558, 0.6162], ["Hf", 0.1609, 0.4033, 0.5405], ["Hf", 0.0722, 0.761, 0.5663], ["Hf", 0.6876, 0.5759, 0.9954], ["O", 0.6303, 0.7316, 0.9242], ["O", 0.2164, 0.4271, 0.3643], ["O", 0.9691, 0.8819, 0.9983], ["La", 0.4289, 0.7963, 0.0785], ["O", 0.2542, 0.6974, 0.4156], ["Hf", 0.258, 0.8795, 0.3819], ["La", 0.4165, 0.9946, 0.6894], ["O", 0.5496, 0.8079, 0.2844], ["O", 0.5012, 0.5375, 0.7171], ["O", 0.0925, 0.6886, 0.1523], ["O", 0.8414, 0.4871, 0.1031], ["O", 0.9593, 0.3387, 0.8638], ["O", 0.7578, 0.2122, 0.9892], ["La", 0.9888, 0.5259, 0.7501], ["Hf", 0.9813, 0.4082, 0.0286], ["O", 0.4822, 0.1852, 0.9243], ["O", 0.5115, 0.2307, 0.4443], ["O", 0.9179, 0.6618, 0.6012], ["Hf", 0.9024, 0.2653, 0.4901], ["O", 0.9823, 0.042, 0.196], ["O", 0.2559, 0.8642, 0.2057], ["O", 0.317, 0.5941, 0.1723], ["O", 0.3344, 0.4241, 0.5845], ["Hf", 0.9184, 0.6536, 0.2044], ["La", 0.381, 0.3626, 0.7878], ["O", 0.9636, 0.4238, 0.5696], ["O", 0.7847, 0.2533, 0.624], ["O", 0.7699, 0.1901, 0.3873], ["O", 0.5261, 0.6545, 0.4609], ["O", 0.9246, 0.8224, 0.2383], ["La", 0.7437, 0.3289, 0.2231], ["O", 0.2158, 0.7993, 0.6719], ["Hf", 0.9008, 0.0958, 0.0325], ["O", 0.0111, 0.6065, 0.3603], ["La", 0.7139, 0.3229, 0.8112], ["O", 0.9953, 0.8819, 0.6729], ["O", 0.3217, 0.2152, 0.1566], ["O", 0.7749, 0.6239, 0.32], ["O", 0.6021, 0.4173, 0.9883], ["Hf", 0.7879, 0.8404, 0.9655], ["Hf", 0.5626, 0.8501, 0.4694], ["La", 0.5295, 0.4281, 0.515], ["Hf", 0.8188, 0.9402, 0.6434], ["O", 0.5797, 0.2112, 0.1785], ["Hf", 0.103, 0.0632, 0.5207], ["O", 0.1687, 0.0137, 0.0428], ["O", 0.3266, 0.4769, 0.9537], ["O", 0.2327, 0.2286, 0.9094], ["O", 0.1433, 0.5807, 0.5958], ["Hf", 0.2075, 0.5911, 0.0206], ["O", 0.0501, 0.5584, 0.9406], ["La", 0.6696, 0.6748, 0.6999], ["N", 0.7491, 0.8404, 0.5174]]}, "structure_after_r2scan": {"lattice_angstrom": [[11.051, 0.249, 0.004], [0.249, 11.399, -0.456], [0.004, -0.456, 10.901]], "sites_fractional": [["N", 0.376, 0.9305, 0.4739], ["La", 0.1084, 0.9043, 0.8413], ["O", 0.5829, 0.4651, 0.291], ["O", 0.7981, 0.5555, 0.8174], ["Hf", 0.1653, 0.5402, 0.3462], ["Hf", 0.6356, 0.6399, 0.2977], ["N", 0.1264, 0.8544, 0.4068], ["N", 0.1822, 0.0567, 0.6805], ["O", 0.8026, 0.8912, 0.7982], ["O", 0.5796, 0.6319, 0.1216], ["Hf", 0.1053, 0.1985, 0.7821], ["O", 0.9764, 0.2564, 0.0906], ["La", 0.4107, 0.3768, 0.1973], ["O", 0.4669, 0.0108, 0.1006], ["La", 0.4013, 0.0713, 0.3135], ["Hf", 0.1005, 0.9124, 0.2122], ["Hf", 0.3145, 0.0814, 0.0096], ["O", 0.5143, 0.8351, 0.6589], ["Hf", 0.6066, 0.1175, 0.0324], ["N", 0.7382, 0.9899, 0.076], ["La", 0.7818, 0.983, 0.3217], ["Hf", 0.8768, 0.5295, 0.4589], ["O", 0.3241, 0.6797, 0.9492], ["O", 0.4809, 0.1911, 0.6664], ["O", 0.8334, 0.6904, 0.0527], ["O", 0.5823, 0.0376, 0.4306], ["O", 0.9262, 0.0533, 0.4878], ["O", 0.7756, 0.1629, 0.6376], ["La", 0.1034, 0.2246, 0.2596], ["O", 0.913, 0.3622, 0.3636], ["Hf", 0.5975, 0.2025, 0.5246], ["O", 0.7048, 0.5904, 0.4836], ["N", 0.0861, 0.2218, 0.5023], ["O", 0.181, 0.0528, 0.3282], ["O", 0.3277, 0.9291, 0.8826], ["O", 0.1759, 0.3482, 0.7272], ["O", 0.9846, 0.0909, 0.8598], ["O", 0.0676, 0.4997, 0.1785], ["La", 0.3642, 0.6921, 0.7286], ["Hf", 0.2096, 0.357, 0.547], ["Hf", 0.066, 0.7437, 0.5431], ["Hf", 0.6893, 0.576, 0.97], ["O", 0.6383, 0.7465, 0.9199], ["O", 0.2454, 0.381, 0.357], ["O", 0.9614, 0.905, 0.9971], ["La", 0.4621, 0.803, 0.0612], ["O", 0.2371, 0.6584, 0.4788], ["Hf", 0.3061, 0.7907, 0.3792], ["La", 0.3963, 0.0172, 0.7023], ["O", 0.6374, 0.8195, 0.2994], ["O", 0.535, 0.5988, 0.6987], ["O", 0.1081, 0.7321, 0.1339], ["O", 0.8123, 0.4533, 0.0445], ["O", 0.9668, 0.3384, 0.8456], ["O", 0.7578, 0.1992, 0.9853], ["La", 0.0122, 0.5247, 0.7415], ["Hf", 0.982, 0.4105, 0.0184], ["O", 0.4718, 0.1501, 0.9147], ["O", 0.4653, 0.2658, 0.421], ["O", 0.9169, 0.6538, 0.6007], ["Hf", 0.8941, 0.2448, 0.502], ["O", 0.9625, 0.0628, 0.2093], ["O", 0.3092, 0.8553, 0.2145], ["O", 0.295, 0.5885, 0.2336], ["O", 0.3438, 0.4558, 0.6335], ["Hf", 0.9459, 0.675, 0.1954], ["La", 0.3988, 0.3484, 0.8241], ["O", 0.8783, 0.4025, 0.6023], ["O", 0.6356, 0.36, 0.6049], ["O", 0.7473, 0.2058, 0.3895], ["O", 0.4867, 0.6987, 0.4137], ["O", 0.9295, 0.8393, 0.2539], ["La", 0.7496, 0.3389, 0.2174], ["O", 0.1406, 0.7162, 0.7126], ["Hf", 0.906, 0.0865, 0.0311], ["O", 0.0049, 0.6385, 0.3803], ["La", 0.7508, 0.3387, 0.7867], ["O", 0.008, 0.8998, 0.6314], ["O", 0.3031, 0.199, 0.1649], ["O", 0.8118, 0.5748, 0.2764], ["O", 0.5903, 0.4375, 0.9078], ["Hf", 0.7929, 0.845, 0.973], ["Hf", 0.5594, 0.8652, 0.4782], ["La", 0.5117, 0.4859, 0.5117], ["Hf", 0.8394, 0.9841, 0.6456], ["O", 0.5758, 0.2308, 0.1713], ["Hf", 0.1105, 0.0261, 0.5059], ["O", 0.1654, 0.0067, 0.0674], ["O", 0.318, 0.4358, 0.0166], ["O", 0.2334, 0.2001, 0.9035], ["O", 0.0929, 0.4866, 0.5219], ["Hf", 0.2219, 0.5893, 0.0539], ["O", 0.0813, 0.5384, 0.9457], ["La", 0.7049, 0.7139, 0.6884], ["N", 0.7388, 0.8837, 0.5416]]}, "run_times": ["r²SCAN and HSE06 on the channel's crystal in our DFT code (4 atoms): 11 s on 16 vCPUs (Intel Xeon).", "melt, quench and vibrations of the glass with PET-MAD, 6 runs (95 atoms): 2,082 to 2,188 s each on 4 vCPUs (AMD EPYC).", "r²SCAN relaxation of the glass in our DFT code, 6 runs (95 atoms): 188 to 1,425 s each on 16 vCPUs (AMD EPYC, Intel Xeon).", "levels of the glass in our DFT code, once with HSE06 and twice with dielectric-dependent PBE0, 6 runs (95 atoms): 432 to 1,003 s each on 16 vCPUs (AMD EPYC, Intel Xeon).", "melt and quench of the insulator on the channel with PET-MAD, 10 runs (277 atoms): 626 to 1,708 s each on 16 vCPUs (AMD EPYC, Intel Xeon).", "r²SCAN relaxation of the stack in our DFT code, 10 runs (367 atoms): 410 to 1,575 s each on 16 vCPUs (AMD EPYC, Intel Xeon)."]}